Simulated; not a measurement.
{"formula": "Bi2ZnZrO6", "space_group": "R3", "property": "point defect", "of": {"defect": "Zn on Zr's site"}, "method": {"name": "HSE06 supercell at one k-point, with the atoms held where r²SCAN left them after a search in PBEsol, and corrected for its size", "program": "VASP 6.6.1, with our DFT code for the band gap and the permittivities, and pydefect 0.10.1 for the correction"}, "notes": ["Charges from +4 to −2 were calculated, in a supercell of 60 atoms whose images lie 10.0 Å apart. There, at one mean-value k-point, away from Γ, VASP relaxed 22 defect structures with PBEsol, and then, with r²SCAN, the best at each charge that the defect held. A relaxation stops, often at its first step in the second functional, once it is predicted to gain under 4 meV more in the first or 8 meV in the second, and that gain is counted. One that runs out of steps may have up to 50 meV left. The size correction (after Kumagai and Oba) uses a static permittivity of 26 to 39 by axis.", "This Zn has no valence electron left to give once the defect's charge is −2, so at +2 and +4 the further holes are on the host's atoms. Only the nearest neighbours are listed, so longer bonds may be left out.", "In such a compound of Bi, HSE06's gap may be too wide as well as too narrow, and the levels' depths err with it.", "The remaining notes are on the crystal's structure and ground state.", "With spin–orbit coupling a gap in r²SCAN is usually too narrow, so it needn't be nearer the real one than the gap without."], "caution": "Some of these results are doubtful; see the notes after them.", "values": {"host_band_gap_eV": 4.26, "stable_charges": null, "transition_levels": [{"charges": "+4/+2", "above_valence_band_eV": null, "below_conduction_band_eV": null}, {"charges": "+2/-2", "above_valence_band_eV": null, "below_conduction_band_eV": null}]}, "structure": {"cell": {"a": 5.761, "c": 14.417}, "sites": [["Bi", "3a", 0, 0, 0], ["Bi", "3a", 0, 0, 0.4999], ["Zn", "3a", 0, 0, 0.2215], ["Zr", "3a", 0, 0, 0.7154], ["O", "9b", 0.0991, 0.3549, 0.7763], ["O", "9b", 0.0974, 0.7345, 0.2766]], "relaxed_in": "r²SCAN", "starting_structure": "a calculated one from the Alexandria database"}, "ground_state": {"method": "r²SCAN", "program": "our DFT code", "energy_above_hull_meV_per_atom": 74, "magnetic_order": "none"}, "notes_on_the_results": {"notes": ["VASP then ran HSE06 on six of the defect's structures and on the perfect cell, with the atoms held. Those are the states that were stable in r²SCAN or might become so, and the hybrid hasn't tested any other charge. The valence-band top is the perfect cell's highest level, moved by r²SCAN's step from its k-point to the true top, and the gap of 4.3 eV is HSE06's by our DFT code. These values leave out spin–orbit coupling, which narrows the ground state's gap by 0.44 eV.", "The study in r²SCAN has these doubts. At a charge of +4, but for the move of the valence-band top to HSE06's, holes are bound hardly more deeply than in the perfect crystal, if at all, and may lie on the host. So that charge isn't counted. The charge +3 misses being stable by 0.66 eV. But its hole is taken to move with the valence-band top from r²SCAN to HSE06, which adds 0.62 eV, while those at +4 aren't, in much the same structure. So it may be stable, and its energy and levels aren't settled. Whether a charge more positive than +2 is stable isn't known, since that turns on an energy that this method can't give. The hybrid ran only on its structures, so a level beside a charge of +4 isn't settled here either.", "As the Fermi level rises through the gap, the defect's charge seems to go from +4 to +2, then −2. (+4/+2) isn't settled, and came out 0.70 eV above the valence-band top and 3.56 eV below the conduction-band bottom. It takes more than one electron at once (negative U), and there the charge +3 lies 0.12 eV higher. (+2/−2) isn't settled: at a charge of −1, the search for a trapped hole found only one that has at most a quarter of its orbital on any one atom, and whose depth this method can't give. Such a carrier can still be a small polaron that one atom shares with its neighbours. By r²SCAN or r²SCAN+rVV10, with the self-interaction taken out, most that we examined had over two thirds of their orbital on seven atoms. Whatever that state's energy, the charges 0 and −2 cross 0.73 eV above the valence-band top and 3.53 eV below the conduction-band bottom. The charge of +2 may not be stable at all, since the state at a charge of −1 may lie lower.", "Counting from the valence-band top, the study from r²SCAN's energies, in the same gap, has (+4/+2) at 0.80 eV; (+2/−2) unsettled at 1.05 eV. Not all of that study's levels are settled.", "At a charge of −2, it has 6 O at 2.01 to 2.34 Å, where Zr had 6 O at 2.03 to 2.20 Å. At a charge of +2, it has 4 O at 2.00 to 2.19 Å, where Zr had 6 O at 2.03 to 2.20 Å (of which 2 O are now 2.50 to 2.67 Å away), and lies 0.3 Å off the site. At a charge of +4, it has 4 O at 2.01 to 2.37 Å, where Zr had 6 O at 2.03 to 2.20 Å (of which 2 O are now 2.47 to 2.51 Å away).", "At a charge of 0, HSE06 leaves a force of 0.9 eV/Å, net of any in the perfect cell, on an atom of a localised state that misses being stable by 0.48 eV, so that state might gain up to some tenths of an eV by relaxing.", "These further numbers aren't settled. By HSE06's own states, at +4, +3, +2, +1, 0 and −2, (+2/−2) lies 0.97 eV above the valence-band top.", "The remaining notes are on the crystal's structure and ground state.", "Without spin–orbit coupling, a wide gap in r²SCAN of an oxide of Bi is typically within about 10% of the measured edge of absorption."], "on_the_method": {"known_error": "This sort of defect wasn't checked systematically, but donors' levels deeper than 0.1 eV were 0.3 eV from measured ones on average, and anion vacancies' 0.5 eV."}}, "run_times": {"this_property": ["Our DFT code, r²SCAN single point (10 atoms, 4×4×4 k-mesh): 6 s on 4 vCPUs (AMD EPYC).", "Our DFT code, HSE06 single point with band energies (10 atoms, 50 k-points, bands at 2 k-points): 28 s on 16 vCPUs (Intel Xeon).", "Our DFT code, r²SCAN single point with band energies (10 atoms, 5×5×5 k-mesh, bands at 4 k-points): 9 s on 4 vCPUs (AMD EPYC).", "Our DFT code, r²SCAN DFPT Γ-point phonons, permittivity and Born charges with their ground state (10 atoms, 4×4×4 k-mesh, further k-points of its own for the field's response): 21 s on 16 vCPUs (AMD EPYC).", "pydefect, finite-size charge corrections, 38 runs: 2 to 5 s each on 4 vCPUs, summing to 1.7 min.", "Its runs, timed or not, include those on the perfect crystal, and the semilocal search for the defect's structures."]}}